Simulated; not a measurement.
{"subject": "A step of wet etching: the Si–O bond of SiH–O at a corner of the cage Si₄O₆, whose other corners bear H, attacked in water by HF₂⁻, with 3 further water molecules", "context": "The cluster is a free molecule that stands for one site of hydrogen silsesquioxane, with no lattice to hold it. The etchant is met in buffered and dilute HF. Clusters and etchants are crossed systematically, so this needn't be a workable etch, and one step's rate isn't a film's etch rate.", "cluster_smiles": "O1[SiH]2O[SiH]3O[SiH]1O[SiH:1](O2)[O:2]3", "etchant_smiles": "[F-:3].F", "numbered_atoms": "1 is the centre, 2 leaves it, and 3 or an atom like it attacks. Protons on N, O, S and halogens are free to move, so the names are of the starting forms.", "total_charge": -1, "method": {"search": "A learned potential (OrbMol-v2), with a correction for the solvent that we fitted to DFT, searched at random for the complexes, intermediates and saddles, with protons passing directly or by way of the other molecules. It kept only paths on which the named etchant breaks the named bond, though a water may bind the centre too, and which leave the cluster's other bonds whole. So an attack by another of the molecules, on another bond or on a capping group may be faster. Most of that search ran on a quicker network that we taught to copy the potential, which then refined the lowest. All structures are closed shells, so no path by way of radicals, or of the solid's own electrons and holes, was searched.", "structures_and_vibrations": "B3LYP-D4 in PySCF, in a C-PCM continuum of water with SMD's radii (but at least 2 Å for metals), then converged the lowest candidates, followed each saddle downhill to both its ends by relaxations in short steps, and gave the vibrations, by differences of its forces. Its basis is def2-SVP on H to F, and def2-TZVP on heavier atoms without the main groups' f functions, with diffuse functions on N, chalcogens and halogens. Every structure, vibration and energy here is from DFT or beyond. ", "energies": "Final energies are single points by PySCF, in the def2-TZVPD basis with density fitting, in SMD's continuum of water at 25 °C, with SMD18's radii for Br and I and at least 2 Å for each metal. Elements past Kr have def2's scalar-relativistic core potentials, and there is no other relativity, no spin–orbit coupling and no counterpoise correction. The second continuum is C-PCM, with 1.2 times the van der Waals radii (1.32 Å for H, and at least 2.4 Å for metals) and no surface tensions. The values in a vacuum are on the same structures. There most ions with two or more negative charges don't bind their last electrons, which only the basis holds in. CCSD(T) is a composite estimate of its basis limit in a vacuum, with ωB97M-V's solvation energy added: Hartree–Fock in quadruple zeta, MP2's correlation extrapolated from triple and quadruple zeta (both by PySCF), and Psi4's DLPNO-CCSD(T) less its local MP2 in triple zeta, with its normal cut-offs, but for a tight one on pairs and looser ones on triples. The bases are jun-cc-pV(n+d)Z for H, B to F and Al to Cl, cc-pwCVnZ for the d block, and aug-cc-pwCVnZ less its highest diffuse shell for the heavier p block, with core potentials from Cu on. The d block's outer cores and the heavier p block's d shells are correlated, and other cores are frozen. On 14 small reactions of ours, the local approximation was 0.014 eV (0.6% of their mean size) from canonical CCSD(T) on average, and at most 0.04 eV (3%), and bound every complex a little too weakly.", "charges_and_bond_orders": "Charges, Wiberg's bond orders (both in intrinsic atomic orbitals) and frontier levels are ωB97M-V's in SMD. Atoms are numbered by their lines in that point's own structure, and angles are in degrees.", "free_energies": "A free energy adds to each method's energy the zero-point and thermal terms of a rigid rotor and harmonic oscillator, with Grimme's free-rotor entropy for soft modes, at 1 mol/L. Each state is the lowest arrangement that was found for it, with no symmetry number or entropy of conformers, so values are for one bond. Changes of conformer and of hydrogen bonds, the moves of protons away from an intermediate's centre or within the reactants' and products' complexes, and a metal's uptake of water are all taken to be fast.", "barriers_and_rates": "The barrier is the largest rise in free energy along the path, from the separate reactants, their complex, or any intermediate that is reached before that rise's top. B3LYP-D4, with estimated thermal terms, judges which minima off the path are so reached. But where such a minimum seemed deep enough to raise the barrier, and its way in lay within about 30 kJ/mol of that top, ωB97M-V at 25 °C settles it for all methods. Every method's barrier is along the path that is lowest by ωB97M-V, which needn't be its own lowest. Rates are Eyring's, with no tunnelling or recrossing. The continuum is that of pure water at 25 °C at every temperature, which is a rough stand-in for a hot or concentrated bath, and its own entropy is counted in the energy. Bringing molecules together costs a gas's entropy here, so a barrier from the separate reactants probably grows too fast with temperature, by roughly 15 kJ/mol in 100 K, and these rates give no reliable activation energy."}, "known_errors": "These calculations missed their check against measurements, in every method. On 31 measured rates of molecules in water, ωB97M-V's barriers are 13 kJ/mol (17%) off on average, which is over a hundredfold in rate. It orders 49 of 53 clearly different pairs of molecules' rates rightly, but its differences are about as far off as the measured ones are large. Against 19 etch rates of Si, Ge and their compounds, each taken as one site's barrier, it's 27 kJ/mol (30%) off, and orders only 16 of 21 clear pairs rightly, so it doesn't predict selectivities. Its 22 activation energies are 30 kJ/mol (51%) too low on average. No molecule tested an oxidation, fluoride's attack on Si, or any bond of Si or Ge but Si–O, and nothing tested HfO₂, ZrO₂, a low-k film or any III–V compound but AlN. For Si–O bonds, ωB97M-V's barriers are 13 kJ/mol (19%) too high on average for four methylsiloxanes with H₃O⁺ and OH⁻, but 30 (30%) too low against six etch rates of silica. In our own tests, three new searches in place of the one, with an earlier and less thorough way of following them up, moved 102 barriers by 4 kJ/mol (6%) on average, 13 of them by over 10, and by at most 26. Converging and vibrating the structures again in a triple-zeta basis on every atom moved 21 smaller cases' barriers by 1.2 kJ/mol (1.4%) on average, and by at most 4. The forces leave out the grid's response. Adding it, on a finer grid, moved 34 structures' free energies by 0.3 kJ/mol on average (0.4% of a typical barrier), and by at most 3.", "separate_reactants": {"about": "The zero of every level is the cluster alone at 1 mol/L, and the etchant together with its waters at 1 mol/L, each in the continuum. The etchant's waters are arranged as in a further search, for forms with fewer hydrogen bonds, whose softer vibrations lower the free energy. ", "cluster": {"centre": "Si8", "centre's_charge": 1.65, "centre's_neighbours": [{"atoms": "Si8–O10", "group": "O(Si), which leaves", "length_ang": 1.66, "bond_order": 0.71, "charge": -1.01, "hydrogen_bonds_accepted": 0}, {"atoms": "Si8–O7", "group": "O(Si)", "length_ang": 1.66, "bond_order": 0.71, "charge": -1.01, "hydrogen_bonds_accepted": 0, "angle_from_the_leaving_atom": 105}, {"atoms": "Si8–O9", "group": "O(Si)", "length_ang": 1.66, "bond_order": 0.71, "charge": -1.01, "hydrogen_bonds_accepted": 0, "angle_from_the_leaving_atom": 105}, {"atoms": "Si8–H14", "group": "H", "length_ang": 1.455, "bond_order": 0.89, "charge": -0.14, "angle_from_the_leaving_atom": 114}], "highest_filled_eV": -12.012, "lowest_empty_eV": 0.923}, "etchant_with_its_waters": {"molecules": "HF₂⁻ + 3 H₂O", "highest_filled_eV": -11.33, "imaginary_modes_counted_as_real_per_cm": ["52i"]}}, "mechanism": "associative: the centre takes a new group, and the bond breaks afterwards", "lowest_path_found": [{"point": "the reactants' complex", "molecules": "Si₄H₄O₆ + HF₂⁻ + 3 H₂O", "free_energy_at_25_C_kJ_per_mol": {"ωB97M-V": 39.3, "PBE0-D3(BJ)": 37.7, "r²SCAN-D4": 33.1, "LC-ωPBE-D3(BJ)": 42.9, "ωB97M-V in C-PCM": 38.5}, "energy_without_thermal_terms_by_ωB97M-V_kJ_per_mol": -30.2, "centre": "Si8", "centre's_charge": 1.64, "centre's_neighbours": [{"atoms": "Si8–O10", "group": "O(Si), which leaves", "length_ang": 1.662, "bond_order": 0.7, "charge": -1.0, "hydrogen_bonds_accepted": 0}, {"atoms": "Si8–O7", "group": "O(Si)", "length_ang": 1.66, "bond_order": 0.71, "charge": -1.01, "hydrogen_bonds_accepted": 0, "angle_from_the_leaving_atom": 105}, {"atoms": "Si8–O9", "group": "O(Si)", "length_ang": 1.671, "bond_order": 0.69, "charge": -1.01, "hydrogen_bonds_accepted": 0, "angle_from_the_leaving_atom": 103}, {"atoms": "Si8–H19", "group": "H", "length_ang": 1.45, "bond_order": 0.89, "charge": -0.13, "angle_from_the_leaving_atom": 116}]}, {"point": "held point 1", "what": "No lower saddle was found for this part, in which Si8–F11 forms. In its place this is the structure relaxed with Si8–F11 held apart, from which DFT falls to the bonded side when it's let go.", "force_left_on_that_bond_eV_per_ang": 0.06, "free_energy_at_25_C_kJ_per_mol": {"ωB97M-V": 42.3, "PBE0-D3(BJ)": 39.5, "r²SCAN-D4": 36.2, "LC-ωPBE-D3(BJ)": 44.0, "ωB97M-V in C-PCM": 41.6}, "energy_without_thermal_terms_by_ωB97M-V_kJ_per_mol": -27.6, "centre": "Si8", "centre's_charge": 1.64, "centre's_neighbours": [{"atoms": "Si8–O10", "group": "O(Si), which leaves", "length_ang": 1.66, "bond_order": 0.71, "charge": -1.01, "hydrogen_bonds_accepted": 0}, {"atoms": "Si8–O7", "group": "O(Si)", "length_ang": 1.66, "bond_order": 0.71, "charge": -1.01, "hydrogen_bonds_accepted": 0, "angle_from_the_leaving_atom": 105}, {"atoms": "Si8–O9", "group": "O(Si)", "length_ang": 1.665, "bond_order": 0.7, "charge": -1.01, "hydrogen_bonds_accepted": 0, "angle_from_the_leaving_atom": 104}, {"atoms": "Si8–F11", "group": "F", "length_ang": 3.278, "bond_order": 0, "charge": -0.63, "hydrogen_bonds_accepted": 2, "angle_from_the_leaving_atom": 78}, {"atoms": "Si8–H19", "group": "H", "length_ang": 1.452, "bond_order": 0.89, "charge": -0.13, "angle_from_the_leaving_atom": 115}]}, {"point": "intermediate 1", "what": "an adduct", "molecules": "Si₄H₄O₆F⁻ + HF + 3 H₂O", "free_energy_at_25_C_kJ_per_mol": {"ωB97M-V": 11.8, "PBE0-D3(BJ)": 10.8, "r²SCAN-D4": 4.6, "LC-ωPBE-D3(BJ)": 16.8, "ωB97M-V in C-PCM": 11.9}, "energy_without_thermal_terms_by_ωB97M-V_kJ_per_mol": -63.3, "centre": "Si8", "centre's_charge": 1.64, "centre's_neighbours": [{"atoms": "Si8–O10", "group": "O(Si), which leaves", "length_ang": 1.714, "bond_order": 0.62, "charge": -1.0, "hydrogen_bonds_accepted": 1}, {"atoms": "Si8–O7", "group": "O(Si)", "length_ang": 1.703, "bond_order": 0.64, "charge": -1.02, "hydrogen_bonds_accepted": 0, "angle_from_the_leaving_atom": 107}, {"atoms": "Si8–O9", "group": "O(Si)", "length_ang": 1.804, "bond_order": 0.53, "charge": -1.04, "hydrogen_bonds_accepted": 0, "angle_from_the_leaving_atom": 93}, {"atoms": "Si8–F11", "group": "F", "length_ang": 1.75, "bond_order": 0.45, "charge": -0.62, "hydrogen_bonds_accepted": 1, "angle_from_the_leaving_atom": 90}, {"atoms": "Si8–H19", "group": "H", "length_ang": 1.472, "bond_order": 0.85, "charge": -0.2, "angle_from_the_leaving_atom": 127}]}, {"point": "saddle 1", "what": "Between the two ends of its descents, Si8–O10 breaks.", "unstable_mode_per_cm": "148i", "that_mode_mostly_changes": ["Si8–O10"], "free_energy_at_25_C_kJ_per_mol": {"ωB97M-V": 20.2, "PBE0-D3(BJ)": 18.5, "r²SCAN-D4": 10.2, "LC-ωPBE-D3(BJ)": 26.0, "ωB97M-V in C-PCM": 18.4}, "energy_without_thermal_terms_by_ωB97M-V_kJ_per_mol": -54.7, "centre": "Si8", "centre's_charge": 1.66, "centre's_neighbours": [{"atoms": "Si8–O10", "group": "O(Si), which leaves", "length_ang": 2.23, "bond_order": 0.26, "charge": -1.02, "hydrogen_bonds_accepted": 2}, {"atoms": "Si8–O7", "group": "O(Si)", "length_ang": 1.676, "bond_order": 0.67, "charge": -1.0, "hydrogen_bonds_accepted": 1, "angle_from_the_leaving_atom": 86}, {"atoms": "Si8–O9", "group": "O(Si)", "length_ang": 1.662, "bond_order": 0.7, "charge": -1.01, "hydrogen_bonds_accepted": 0, "angle_from_the_leaving_atom": 87}, {"atoms": "Si8–F11", "group": "F", "length_ang": 1.659, "bond_order": 0.55, "charge": -0.62, "hydrogen_bonds_accepted": 0, "angle_from_the_leaving_atom": 173}, {"atoms": "Si8–H19", "group": "H", "length_ang": 1.456, "bond_order": 0.86, "charge": -0.18, "angle_from_the_leaving_atom": 77}]}, {"point": "the products' complex", "molecules": "Si₄H₅O₆F₂⁻ + 3 H₂O", "free_energy_at_25_C_kJ_per_mol": {"ωB97M-V": -62.7, "PBE0-D3(BJ)": -60.7, "r²SCAN-D4": -74.0, "LC-ωPBE-D3(BJ)": -51.4, "ωB97M-V in C-PCM": -64.9}, "energy_without_thermal_terms_by_ωB97M-V_kJ_per_mol": -138.6, "centre": "Si8", "centre's_charge": 1.7, "centre's_neighbours": [{"atoms": "Si8–O10", "group": "OH(Si), which leaves", "length_ang": 4.871, "bond_order": 0, "charge": -0.94, "hydrogen_bonds_accepted": 0}, {"atoms": "Si8–O7", "group": "O(Si)", "length_ang": 1.764, "bond_order": 0.55, "charge": -1.04, "hydrogen_bonds_accepted": 0}, {"atoms": "Si8–O9", "group": "O(Si)", "length_ang": 1.678, "bond_order": 0.67, "charge": -1.01, "hydrogen_bonds_accepted": 0}, {"atoms": "Si8–F11", "group": "F", "length_ang": 1.757, "bond_order": 0.45, "charge": -0.63, "hydrogen_bonds_accepted": 1}, {"atoms": "Si8–F12", "group": "F", "length_ang": 1.661, "bond_order": 0.56, "charge": -0.59, "hydrogen_bonds_accepted": 1}, {"atoms": "Si8–H19", "group": "H", "length_ang": 1.474, "bond_order": 0.83, "charge": -0.23}]}], "barrier": {"at_25_C_kJ_per_mol": {"ωB97M-V": 42.3, "PBE0-D3(BJ)": 39.5, "r²SCAN-D4": 36.2, "LC-ωPBE-D3(BJ)": 44.0, "ωB97M-V in C-PCM": 41.6}, "range_over_the_methods_kJ_per_mol": 7.8, "that_range_as_percent_of_ωB97M-V's_barrier": 18, "by_ωB97M-V_it_runs": "from the separate reactants to held point 1", "its_parts_by_ωB97M-V_kJ_per_mol": {"energy_in_a_vacuum": -33.4, "the_continuum": 5.9, "zero_point_energy": 7.6, "thermal_enthalpy": -4.2, "minus_T_times_entropy": 66.5}, "the_same_rise_by_the_structures'_B3LYP-D4_kJ_per_mol": 33.0}, "rates": [{"celsius": 25, "barrier_by_ωB97M-V_kJ_per_mol": 42.3, "log10_of_the_rate_per_second_with_1_mol_per_L_of_etchant": {"ωB97M-V": 5.4, "PBE0-D3(BJ)": 5.9, "r²SCAN-D4": 6.4, "LC-ωPBE-D3(BJ)": 5.1, "ωB97M-V in C-PCM": 5.5}, "log10_of_the_dilute_rate_constant_from_the_separate_reactants_by_ωB97M-V_L_per_mol_s": 5.4}, {"celsius": 80, "barrier_by_ωB97M-V_kJ_per_mol": 54.4, "log10_of_the_rate_per_second_with_1_mol_per_L_of_etchant": {"ωB97M-V": 4.8, "PBE0-D3(BJ)": 5.2, "r²SCAN-D4": 5.7, "LC-ωPBE-D3(BJ)": 4.6, "ωB97M-V in C-PCM": 4.9}}], "net_reaction": {"about": "That bond's reaction with the neutral reagent, between separate molecules in the continuum with no explicit water, each at 1 mol/L but for water, which is pure. Against eight measured equilibria, ωB97M-V's net reactions are 28 kJ/mol (109%) too favourable for the four in which HF replaces a borate's OH, and 6 (47%) off on average for the rest. Against the NBS tables (Wagman et al., J. Phys. Chem. Ref. Data 11, Suppl. 2, 1982), ωB97M-V in SMD hydrates a lone HF 14 kJ/mol (43%) too weakly, and a water 4 kJ/mol (16%) too strongly, which by itself makes the side with HF too high.", "smiles": "F + O1[SiH]2O[SiH]3O[SiH]1O[SiH](O2)O3 >> O[SiH]1O[SiH]2O[SiH](F)O[SiH](O1)O2", "free_energy_at_25_C_kJ_per_mol": {"ωB97M-V": -80.1, "PBE0-D3(BJ)": -82.6, "r²SCAN-D4": -89.8, "LC-ωPBE-D3(BJ)": -77.7, "CCSD(T)": -83.3, "ωB97M-V in C-PCM": -78.9}, "energy_without_thermal_terms_by_ωB97M-V_kJ_per_mol": -110.4}, "other_saddles_or_held_points": {"about": "These are the structures' own B3LYP-D4 energies, with no thermal terms, above the reactants' complex. None is on the paths above.", "list": [{"between": ["the products' complex", "an adduct"], "is_a_saddle": true, "energy_kJ_per_mol": -22.3, "changing_bonds_ang": ["Si–O 1.98", "O–H 1.25", "O–H 1.17"]}, {"between": ["intermediate 1", "an adduct"], "is_a_saddle": true, "energy_kJ_per_mol": -6.2, "changing_bonds_ang": ["Si–O 2.64"]}, {"between": ["intermediate 1", "an adduct"], "is_a_saddle": true, "energy_kJ_per_mol": -3.3, "changing_bonds_ang": ["Si–F 2.26", "F–H 1.11", "O–H 1.24"]}, {"between": ["the products' complex", "an adduct"], "is_a_saddle": true, "energy_kJ_per_mol": -2.3, "changing_bonds_ang": ["Si–O 2.06", "O–H 1.25", "F–H 1.34", "O–H 1.07", "O–H 1.17"]}, {"between": ["the reactants' complex", "an adduct"], "is_a_saddle": true, "energy_kJ_per_mol": 8.8, "changing_bonds_ang": ["Si–O 3.10", "F–H 1.14", "F–H 1.15"]}, {"between": ["an adduct", "an adduct"], "is_a_saddle": true, "energy_kJ_per_mol": 16.8, "changing_bonds_ang": ["Si–F 2.44"]}, {"between": ["an adduct", "a side reaction's product"], "is_a_saddle": true, "energy_kJ_per_mol": 18.7, "changing_bonds_ang": ["Si–F 2.86", "Si–O 2.51"]}]}, "starts_in_the_search": 9102, "doubts": ["Some of these results are doubtful; see the notes after them."], "series": ["SiR with three bridges to the cage Si₄O₆, in which what changes is the group R on the centre", "SiH–O at a corner of the cage Si₄O₆, whose other corners bear H with each etchant"], "structures_ang": {"the separate cluster": ["O 0.835 1.598 -0.453", "Si 1.429 0.643 0.768", "O 1.654 -0.845 0.067", "Si 0.364 -1.559 -0.695", "O -0.148 -0.433 -1.802", "Si -0.524 1.090 -1.259", "O -1.654 0.845 -0.068", "Si -1.269 -0.173 1.185", "O 0.147 0.434 1.801", "O -0.835 -1.598 0.452", "H 2.621 1.178 1.409", "H 0.667 -2.859 -1.274", "H -0.961 1.999 -2.308", "H -2.328 -0.318 2.174"], "the reactants' complex": ["O 0.959 -3.070 -1.224", "Si 0.395 -3.499 0.279", "O -1.126 -2.835 0.354", "Si -1.276 -1.203 0.108", "O -0.572 -0.936 -1.378", "Si 0.994 -1.458 -1.610", "O 1.858 -0.742 -0.395", "Si 1.362 -0.953 1.175", "O 1.301 -2.614 1.343", "O -0.239 -0.508 1.194", "F 1.621 1.984 0.994", "F 1.466 2.571 -1.208", "O -0.727 2.223 2.238", "O -0.941 1.877 -2.143", "O -2.500 2.638 0.069", "H 0.420 -4.933 0.524", "H -2.643 -0.716 0.197", "H 1.503 -1.180 -2.944", "H 2.197 -0.355 2.199", "H 1.547 2.273 -0.124", "H -0.921 1.278 2.350", "H 0.155 2.207 1.793", "H -0.044 2.144 -1.830", "H -0.936 0.907 -2.068", "H -1.884 2.524 0.826", "H -1.972 2.374 -0.718"], "held point 1": ["O -0.285 -1.366 2.900", "Si 1.359 -1.587 2.933", "O 1.989 -0.066 2.716", "Si 1.523 0.789 1.374", "O -0.139 0.826 1.457", "Si -0.952 -0.623 1.575", "O -0.422 -1.505 0.278", "Si 1.211 -1.733 0.083", "O 1.706 -2.395 1.528", "O 1.861 -0.205 0.094", "F 0.386 -0.615 -2.886", "F -1.815 -1.224 -2.803", "O -1.374 2.553 -0.571", "O 0.637 1.953 -2.338", "O -3.219 0.534 -1.252", "H 1.839 -2.254 4.134", "H 2.127 2.109 1.273", "H -2.396 -0.478 1.655", "H 1.582 -2.550 -1.058", "H -0.740 -0.935 -2.839", "H -0.639 2.367 -1.207", "H -1.050 2.178 0.267", "H 0.584 0.981 -2.526", "H 1.517 2.090 -1.957", "H -2.582 1.250 -1.030", "H -2.706 -0.098 -1.800"], "intermediate 1": ["O -2.413 -2.504 -0.113", "Si -1.160 -3.140 0.794", "O 0.166 -3.014 -0.219", "Si 0.574 -1.470 -0.644", "O -0.797 -0.859 -1.381", "Si -2.236 -0.911 -0.523", "O -1.948 -0.077 0.852", "Si -0.567 -0.334 1.815", "O -0.899 -2.097 2.002", "O 0.741 -0.609 0.742", "F -0.218 1.380 1.789", "F 2.827 3.013 -0.259", "O 0.444 2.858 -0.334", "O -0.277 1.629 -2.630", "O 3.251 0.639 1.168", "H -1.418 -4.525 1.176", "H 1.742 -1.402 -1.514", "H -3.352 -0.396 -1.307", "H -0.494 -0.237 3.282", "H 0.150 2.408 -1.172", "H 0.154 2.282 0.413", "H 1.786 2.948 -0.306", "H -0.523 0.730 -2.330", "H -1.083 1.992 -3.027", "H 2.375 0.217 1.052", "H 3.177 1.479 0.674"], "saddle 1": ["O -3.120 0.733 -0.849", "Si -2.530 1.925 0.149", "O -1.322 2.648 -0.707", "Si -0.084 1.656 -1.249", "O -0.875 0.520 -2.201", "Si -2.045 -0.372 -1.463", "O -1.361 -1.084 -0.136", "Si -0.948 -0.287 1.279", "O -1.831 1.116 1.400", "O 0.489 0.866 0.023", "F -1.852 -1.214 2.316", "F 3.729 -0.790 1.479", "O 0.608 -3.147 -0.514", "O 2.315 -0.996 -0.439", "O 2.377 1.752 1.790", "H -3.560 2.860 0.584", "H 0.857 2.427 -2.065", "H -2.669 -1.345 -2.351", "H 0.320 -0.507 1.959", "H 3.116 -0.925 0.647", "H 0.546 -3.586 -1.377", "H -0.187 -2.580 -0.462", "H 1.803 -1.842 -0.483", "H 1.619 -0.283 -0.306", "H 1.665 1.497 1.152", "H 2.939 0.957 1.826"], "the products' complex": ["O 1.773 -0.989 -2.275", "Si 0.185 -0.802 -1.845", "O -0.068 0.827 -1.861", "Si 1.016 2.052 -1.601", "O 2.448 1.313 -1.233", "Si 2.839 -0.297 -1.194", "O 2.508 -0.942 0.244", "Si 1.055 -1.597 1.000", "O 0.050 -1.363 -0.323", "O 0.510 3.032 -0.416", "F -0.323 -2.240 1.881", "F 1.058 -0.343 2.090", "O -2.831 -1.816 0.987", "O -0.596 1.906 1.687", "O -2.827 0.876 0.507", "H -0.730 -1.480 -2.759", "H 1.181 2.858 -2.814", "H 4.228 -0.482 -1.611", "H 1.744 -2.868 1.288", "H 0.110 2.625 0.415", "H -3.641 1.242 0.884", "H -3.427 -2.071 1.708", "H -1.925 -1.999 1.325", "H -0.042 1.140 1.924", "H -2.875 -0.097 0.690", "H -1.423 1.515 1.302"]}, "notes_on_the_results": {"doubts": ["The highest point of the climb is held point 1, and no saddle, so the barrier is only a rough one."]}, "run_times": ["search by a learned potential (OrbMol-v2) plus a model of solvation (26 atoms): 805 s on 32 vCPUs (AMD EPYC).", "convergence of saddles, with the descents to their ends, by B3LYP-D4 in C-PCM water, in PySCF, 8 runs (26 atoms): 651 to 1,599 s each on 16 vCPUs (AMD EPYC, Intel Xeon).", "relaxation of the lowest candidates by B3LYP-D4 in C-PCM water, in PySCF, 3 runs (26 atoms): 330 to 807 s each on 16 vCPUs (AMD EPYC, Intel Xeon).", "vibrations by B3LYP-D4 in C-PCM water, in PySCF, 5 runs (26 atoms): 462 to 715 s each on 32 vCPUs (AMD EPYC, Intel Xeon).", "def2-TZVPD single points in PySCF, in four functionals in SMD water, and in ωB97M-V also in C-PCM and a vacuum, 11 runs (26 atoms): 608 to 948 s each on 8 vCPUs (AMD EPYC, Intel Xeon).", "search by a learned potential (OrbMol-v2) plus a model of solvation, 3 runs (12 to 16 atoms): 17 to 333 s each on 16 vCPUs (AMD EPYC).", "relaxation of the lowest candidates by B3LYP-D4 in C-PCM water, in PySCF, 2 runs (14 to 16 atoms): 33 to 161 s each on 8 vCPUs (AMD EPYC).", "vibrations by B3LYP-D4 in C-PCM water, in PySCF, 2 runs (14 to 16 atoms): 195 to 314 s each on 16 vCPUs (AMD EPYC, Intel Xeon).", "relaxation of the lowest candidates by B3LYP-D4 in C-PCM water, in PySCF, 2 runs (2 to 12 atoms): 12 to 105 s each on 4 vCPUs (AMD EPYC).", "vibrations by B3LYP-D4 in C-PCM water, in PySCF, 2 runs (2 to 12 atoms): 7 to 189 s each on 4 vCPUs (AMD EPYC).", "search by a learned potential (OrbMol-v2) plus a model of solvation (2 atoms): 11 s on 4 vCPUs (AMD EPYC).", "def2-TZVPD single points in PySCF, in four functionals in SMD water, and in ωB97M-V also in C-PCM and a vacuum, 4 runs (2 to 16 atoms): 11 to 359 s each on 4 vCPUs (AMD EPYC, Intel Xeon)."]}